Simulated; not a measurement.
{"kind": "a ferroelectric domain wall's energy and its barrier to moving", "material": "GaN", "phase": "wurtzite (P6₃mc), whose non-polar parent has flat hexagonal layers. That phase is assumed, and needn't be the stable one, nor switch in practice", "condition": "a bulk crystal strained across its polar axis, by +2% in both directions, with c relaxed, as in a film", "wall": "180° wall on (10-10), the zigzag inversion boundary IDB*", "method": "Plane-wave PAW DFT at 0 K, with no applied field and no zero-point energy, in our DFT code, whose builds are named with the runs below. The main method is r²SCAN+rVV10, on whose forces the structures were relaxed. The periodic cell has 36 sites and two walls, and is 25 Å long. Its first two vectors are the single domain's, and its third was free, under that domain's own stress, so that the energies are enthalpies. The two domains were joined at a plane and relaxed, from 3 starts. The learned potential PET-MAD then relaxed 15 shaken or shifted copies of one wall, and found no other low form that passed our tests. The step is a climbing elastic band of 7 images, on which one wall moves by 2.81 Å to its next like place, everywhere at once. PET-MAD relaxed 4 starting paths, and DFT 1 of them, with steps that the potential proposed. All that was done again in r²SCAN and PBEsol, each from its own relaxed crystal. The values in LDA and HSE06 are single points on the main method's structures, stretched to each one's own lattice, which tend to agree better than separate relaxations would. VASP 6.6.1 repeated the main method's points, with its own PAW potentials at 600 eV, and a roughly converged run put another spin state of one structure 3.9 eV higher. Our DFT code's energies are on a 4×6×1 k-mesh through Γ, where the relaxations had it shifted, at a cutoff of 540 eV (510 in HSE06). Its search for lower electronic states was on for each of those points, which were closed shells, without spin. A real wall moves far more easily, by small nuclei and with the help of heat.", "numerical_checks": "In a few early wurtzites and PbTiO₃, VASP's wall energies and barriers on the same structures lay within 3% of these. In 19 walls a search three times as wide changed no energy by over 0.1%, and lowered no barrier by over 3.4 mJ/m² (7%). In short cells of 17 wurtzites and PbTiO₃ the RPA's wall energies lay 3 to 14% over r²SCAN's, and its barriers within 9%. In AgI, CuI and CuBr its energies were 25 to 290% higher, and its barriers up to 41%. In nine fluorites its energies lay within 3%, but for the Pbca wall's, which were about 10 mJ/m² (35 to 71%) lower, and its barriers were up to 54% higher. In longer cells GaN's values moved by under 1%, and the energy and barrier of PbTiO₃'s 90° wall by 1.5 and 11%.", "series": ["The 180° wall on (10-10), the zigzag inversion boundary IDB*, in bulk GaN that is strained across its polar axis, changing the biaxial strain"], "lab_check": "No measured barrier or binding energy was found, nor any directly measured wall energy, so those are unchecked. The main method met five of six marks on walls' structure and gap, which were set beforehand. At GaN's (10-10) wall one domain's Ga layers lie 7.5 pm along c from the other's N layers, against a measured 8 ± 1 (7% less), and the wall expands by 4.7 pm, against 0 ± 4, which is the miss (1.7% of the planes' spacing; Labat et al., doi:10.1021/acsnano.5b03857). That plane is lower than (11-20), as is seen. The gap there is unchanged within 0.4%, where luminescence suggests a fall of 0.55% (arXiv:1607.04036). That met its mark only barely, so small changes of a gap shouldn't be trusted. In GaN with 31% Sc, the steps between facing columns are 2% larger for the metals, and 15% smaller for N, than those imaged in a film that its authors modelled at that share (arXiv:2312.08645).", "wall_energy_mJ_per_m2": {"r²SCAN+rVV10": 303.7, "r²SCAN": 286.5, "PBEsol": 282.4, "LDA": 308.1, "HSE06": 276.9, "r²SCAN+rVV10 in VASP": 307.0}, "barrier_to_one_step_mJ_per_m2": {"r²SCAN+rVV10": 476.7, "r²SCAN": 475.6, "PBEsol": 455.3, "LDA": 483.3, "HSE06": 476.0, "r²SCAN+rVV10 in VASP": 478.6}, "agreement": "The methods agree on the sign of the wall's energy, and span 10% of the largest value. The methods agree on the sign of the barrier, and span 6% of the largest value.", "frame": "The wall lies in the xy plane, with the domain A above it and B below, and a step moves it upwards, so that B grows. From the non-polar parent, A's cations are shifted against its anions towards +x, and B's towards −x, and at a 90° wall both towards +z as well. A row is a line of atoms along x.", "in_r²SCAN+rVV10": {"single_domain": {"lattice_Å": {"a": 3.24, "c": 5.124}, "tensile_stress_GPa": {"a": 8.4, "c": 0.0}, "change_of_polarisation_as_the_wall_passes_by_Berry_phases_µC_per_cm2": 253.5}, "expansion_across_the_wall_pm": 5, "offset_of_A's_cation_lattice_from_B's_along_x_and_y_pm": [69, 0], "rows_across_the_wall": {"columns": "element, height above the wall (Å), shift along x (Å) from the middle of its three anions in the basal plane and the two along c", "rows": ["Ga -4.7 -0.606", "Ga -3.7 -0.612", "Ga -1.9 -0.604", "Ga -0.9 -0.483", "Ga 0.9 0.483", "Ga 1.9 0.604", "Ga 3.7 0.612", "Ga 4.7 0.606", "Ga 6.5 0.607"]}, "bonds_and_charges": {"about": "An ion's neighbours are the counter-ions within 1.27 times the mean of its three shortest bonds.", "in_a_domain": {"Ga": {"ions_by_number_of_neighbours": {"4": 2}, "shortest_mean_longest_bond_Å": [1.955, 1.964, 1.967], "least_and_most_Bader_charge": [1.66, 1.66]}, "N": {"least_and_most_Bader_charge": [-1.66, -1.66]}}, "within_2.9_Å_of_the_wall": {"Ga": {"ions_by_number_of_neighbours": {"4": 4}, "shortest_mean_longest_bond_Å": [1.948, 1.96, 1.985], "least_and_most_Bader_charge": [1.66, 1.67]}, "N": {"least_and_most_Bader_charge": [-1.67, -1.66]}}, "the_same_at_the_top_of_the_step": {"Ga": {"ions_by_number_of_neighbours": {"4": 5}, "shortest_mean_longest_bond_Å": [1.914, 1.976, 2.432], "least_and_most_Bader_charge": [1.64, 1.68]}, "N": {"least_and_most_Bader_charge": [-1.69, -1.66]}}}, "step": {"wall's_area_in_the_cell_Å2": 16.6, "images'_energies_meV": [0, 57, 313, 494, 445, 446, 494, 235, 0], "share_of_the_step's_dipole_by_formal_charges": [0.0, 0.06, 0.17, 0.33, 0.44, 0.56, 0.67, 0.86, 1.0], "furthest_move": "Ga, by 0.66 Å", "order": "The cell's 2 moving rows go one after another.", "field_that_would_tilt_every_image_below_the_start_to_first_order_MV_per_cm": 25.0}}, "in_r²SCAN": {"lattice_Å": {"a": 3.247, "c": 5.135}, "tensile_stress_GPa": {"a": 8.3, "c": 0.0}, "change_of_polarisation_as_the_wall_passes_by_Berry_phases_µC_per_cm2": 252.7}, "in_PBEsol": {"lattice_Å": {"a": 3.246, "c": 5.135}, "tensile_stress_GPa": {"a": 7.9, "c": 0.0}, "change_of_polarisation_as_the_wall_passes_by_Berry_phases_µC_per_cm2": 253.0}, "band_edges": {"about": "On the k-mesh, with the potentials lined up in the middles of the domains.", "r²SCAN+rVV10": {"gap_of_a_single_domain_eV": 2.119, "gap_of_the_cell_with_walls_eV": 2.086, "shifts_of_its_valence_and_conduction_edges_eV": [0.04, 0.01]}, "HSE06": {"gap_of_a_single_domain_eV": 2.949, "gap_of_the_cell_with_walls_eV": 2.918, "shifts_of_its_valence_and_conduction_edges_eV": [0.04, 0.01]}}, "structure_in_r²SCAN+rVV10": {"about": "The atoms within 5.5 Å of the plane where the domains were joined, in Å.", "cell": [[5.124, 0.0, 0.0], [0.0, 3.24, 0.0], [0.0, 1.62, 25.357]], "atoms": ["Ga -0.349 1.621 -4.692", "N 2.820 1.621 -4.697", "Ga 2.209 0.001 -3.768", "N 0.257 0.000 -3.759", "Ga -0.348 0.000 -1.878", "N 2.826 0.000 -1.894", "Ga 2.232 1.621 -0.986", "N 0.246 1.621 -0.975", "Ga 0.318 1.621 0.999", "N 2.304 1.621 0.987", "Ga 2.898 3.241 1.891", "N -0.277 3.241 1.907", "Ga 0.341 3.241 3.781", "N 2.293 3.241 3.772", "Ga 2.899 1.620 4.706", "N -0.270 1.620 4.709"]}, "run_times": ["r²SCAN+rVV10 relaxation of the unit cell in our DFT code, with starts or steps proposed by the learned potential PET-MAD, and its Berry phases, 2 runs (4 atoms): 25 to 31 s each on 8 vCPUs (AMD EPYC).", "r²SCAN+rVV10 relaxations and elastic bands of a clean wall in our DFT code, with starts or steps proposed by the learned potential PET-MAD (36 atoms): 338 s on 8 vCPUs (AMD EPYC).", "r²SCAN+rVV10 single points in our DFT code, with a search for lower electronic states (36 atoms): 41 s on 8 vCPUs (AMD EPYC).", "LDA relaxation of the unit cell in our DFT code, with starts or steps proposed by the learned potential PET-MAD, and its Berry phases, 2 runs (4 atoms): 28 to 42 s each on 8 vCPUs (AMD EPYC).", "LDA single points in our DFT code, with a search for lower electronic states (36 atoms): 27 s on 8 vCPUs (AMD EPYC).", "HSE06 relaxation of the unit cell in our DFT code, with starts or steps proposed by the learned potential PET-MAD, 2 runs (4 atoms): 28 to 32 s each on 8 vCPUs (AMD EPYC).", "HSE06 single points in our DFT code, with a search for lower electronic states (36 atoms): 19 s on one H200.", "r²SCAN relaxation of the unit cell in our DFT code, with starts or steps proposed by the learned potential PET-MAD, and its Berry phases, 2 runs (4 atoms): 25 to 27 s each on 8 vCPUs (AMD EPYC).", "r²SCAN relaxations and elastic bands of a clean wall in our DFT code, with starts or steps proposed by the learned potential PET-MAD (36 atoms): 448 s on 8 vCPUs (AMD EPYC).", "r²SCAN single points in our DFT code, with a search for lower electronic states (36 atoms): 29 s on 8 vCPUs (AMD EPYC).", "PBEsol relaxation of the unit cell in our DFT code, with starts or steps proposed by the learned potential PET-MAD, and its Berry phases, 2 runs (4 atoms): 22 s each on 8 vCPUs (AMD EPYC).", "PBEsol relaxations and elastic bands of a clean wall in our DFT code, with starts or steps proposed by the learned potential PET-MAD (36 atoms): 343 s on 8 vCPUs (AMD EPYC).", "PBEsol single points in our DFT code, with a search for lower electronic states (36 atoms): 26 s on 8 vCPUs (AMD EPYC)."]}